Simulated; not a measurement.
{"title": "Co-reactant's ligand exchange, on β-Si₃N₄(0001) with 6.0 NH₂ and 6.0 NH per nm²: first AlMe₃ monomer binds at N–H and loses Me as CH₄; and in this step NH₃ replaces the grafted group's Me with NH₂, releasing CH₄", "sort": "co-reactant's ligand exchange", "process": "Steps of this sort occur in a co-reactant's half-cycle of atomic layer deposition. These molecules and this surface are one of many combinations that were calculated for comparison, and need not be a working process.", "equation": "N–AlMe₂* + NH₃ → N–AlMe(NH₂)* + CH₄", "notation": "A star marks what is bound to the surface. The atoms before a grafted atom count the surface's hydrogens that its ligands have taken, and it may be bonded to more. Me is methyl.", "surface": "β-Si₃N₄(0001) with 6.0 NH₂ and 6.0 NH per nm², carrying the product of N–H* + AlMe₃ → N–AlMe₂* + CH₄. Its Al atom is bonded to one N and two NH₂ of the face's own", "molecules": ["AlMe₃, trimethylaluminium (TMA)", "NH₃, ammonia", "CH₄, methane"], "series": [{"series": "on several surfaces: first AlMe₃ monomer binds at X–H and loses Me as CH₄; and in this step NH₃ replaces the grafted group's Me with NH₂, releasing CH₄", "what_changes": "the surface", "here": "β-Si₃N₄(0001) with 6.0 NH₂ and 6.0 NH per nm²"}, {"series": "on β-Si₃N₄(0001) with 6.0 NH₂ and 6.0 NH per nm²: first MMe₃ binds at N–H and loses Me as CH₄; and in this step NH₃ replaces the grafted group's Me with NH₂, releasing CH₄", "what_changes": "the central atom M", "here": "Al"}, {"series": "on β-Si₃N₄(0001) with 6.0 NH₂ and 6.0 NH per nm²: first AlL₃ binds at N–H and loses L as HL; and in this step NH₃ replaces the grafted group's L with NH₂, releasing HL", "what_changes": "the ligand L", "here": "Me"}, {"series": "on β-Si₃N₄(0001) with 6.0 NH₂ and 6.0 NH per nm²: first a precursor of Al binds at N–H and loses Me as CH₄; and in this step NH₃ replaces the grafted group's Me with NH₂, releasing CH₄", "what_changes": "the rest of the precursor", "here": "AlMe₃ monomer"}, {"series": "on β-Si₃N₄(0001) with 6.0 NH₂ and 6.0 NH per nm²: first AlMe₃ monomer binds at N–H and loses Me as CH₄; and in this step HY replaces the grafted group's Me with Y, releasing CH₄", "what_changes": "the molecule HY", "here": "NH₃"}, {"series": "on β-Si₃N₄(0001) with 6.0 NH₂ and 6.0 NH per nm²: first AlMe₃ monomer binds at N–H and loses Me as CH₄; and in this step NH₃ replaces the grafted group's Me with NH₂, releasing CH₄, with or without a helper, whose own adsorption counts in energies from the gas", "what_changes": "the helping molecule", "here": "none"}, {"series": "on β-Si₃N₄(0001) with 6.0 NH₂ and 6.0 NH per nm²: NH₃ replaces one Me of grafted AlMe₃ monomer after another", "what_changes": "the number of ligands already replaced", "here": 0}], "method": {"slab": "The slab was cut from the bulk crystal, with five atomic planes. Its lowest layers are held at the bulk's places, and their cut bonds are capped with H. Its top was annealed with the learned potential PET-MAD-S 1.6, and r²SCAN+rVV10 then chose among several forms. The cell has r²SCAN+rVV10's own lattice constants. The crystal's own narrow channels run straight through the slab, to its held back. For this record DFT relaxed all but the 60 held atoms of the slab's 167 (AlSi₄₅C₂H₅₀N₆₉), in a periodic cell of 13.16 by 13.16 Å at 120° (1.50 nm²) that is 25 Å high.", "dft": "Plane-wave PAW DFT in our DFT code, with a cutoff of 510 eV (around which the plane waves fade out), the Γ point alone, Gaussian smearing of 0.01 eV and a dipole correction. Each gas is one molecule in a box, at the same cutoff. Structures were converged on r²SCAN+rVV10's own forces, to 0.03 eV/Å unless a doubt says otherwise, by our optimiser, in which a learned potential only chooses the next point. Each energy is then a single point with a search for lower electronic states, magnetic ones included. The values in HSE06-D3(BJ), rev-vdW-DF2, RPBE and ωB97M-V are such single points on r²SCAN+rVV10's structures, and not those methods' own minima or saddles. RPBE has no dispersion term, so can put a state that dispersion binds, as it does a large adsorbed molecule, far too high.", "search": "Paths were searched with the potential PET-MAD (PET-MAD-S 1.6, learned from r²SCAN without spin), with D3(BJ) added. From 7 choices of reacting atoms it relaxed 243 poses with the bonds half made, tried to climb from 34 of them to saddles, and drove the bonds from 20 other starts, and found 34 paths, repeats included. The choices were of these sorts: at the grafted Al, with the molecule's hydrogen going straight to the Me; at the grafted Al, with the molecule's proton passed on by an NH₂ bonded to one Si; at the grafted Al, with the molecule's proton passed on by an NH bonded to two Si; at the grafted Al, with the molecule's proton passed on by an NH₂ bonded to one Al and one Si. A second learned potential made 158 further searches for saddles and relaxed 200 poses of the adsorbed gas. The path that is given began as the second potential's proposal. 9 of the lowest paths were then tried in DFT. The record gives one that runs downhill from the gas if there is one, and otherwise the lowest, preferring those without side reactions. Each saddle has a negative curvature in DFT, and was followed down on both sides. A lower path, or another reaction altogether, may exist. Any barrier between the gas and the path's start wasn't searched for in DFT.", "zero_point_terms": "They are harmonic, from the vibrations of 20 atoms at and around the reacting bonds, with all the others held. Each is for r²SCAN+rVV10's own states, and needn't suit a method whose value is between others.", "warnings": "The optimiser's points go through the program's interface for dynamics, which can warn of a trajectory's energy whenever the search jumps to an unrelated structure. A real change of electronic state at a given structure shows against its single point, and is then listed as a doubt."}, "known_errors": ["This sort of step missed our check against measurements. Against 4 measured apparent activation energies, of silanes with silica's OH and of water with Al–CH₃, with zero-point terms added, r²SCAN+rVV10 was off by 0.27 eV on average (31% of their mean size), and too low in 2. On the same structures the error was 0.26 eV (30%) in HSE06-D3(BJ), 0.28 eV (33%) in rev-vdW-DF2, 0.48 eV (56%) in RPBE. Of 5 differences over 0.3 eV between those cases, r²SCAN+rVV10 had the right sign in 3, and was off by 0.45 eV (55%) on average. One reference was measured in supercritical CO₂, and one is our slope through two measured rates. No barrier of a metal precursor, or on a nitride, was checked. As a rough test of energies, one molecule's ligand exchanges in r²SCAN+rVV10 released this share of a whole cycle's measured heat, which includes the film's condensation: 72% for Al₂O₃.", "In 97 random steps of this kind, searched with one potential, a second search with twice the tries found a path more than 0.1 eV lower, or one with no barrier, in 16, where barriers averaged 0.9 eV. Three slower ones hadn't ended, and neither search can find a mechanism that wasn't among its routes.", "On our structures, mostly of non-metals, VASP's single points repeated 133 of r²SCAN+rVV10's barriers to 0.008 eV on average (1% of their mean size), and 159 reaction energies to 0.012 eV (1%). A finer k-mesh moved such values by under 0.01 eV on average (under 1%), and by 0.17 eV at most.", "Energies are electronic ones, extrapolated to no smearing, with no zero-point, thermal or entropy terms and no spin–orbit coupling. They hold for this slab and coverage, and the slab's size wasn't varied for this case."], "reacting_bonds": {"site_and_mechanism": "at the grafted Al, with the molecule's hydrogen going straight to the Me", "bonds_to_form": ["H169–C164", "Al159–N168"], "bonds_to_break": ["N168–H169", "Al159–C164"]}, "outcome": "One saddle was found on the path.", "values": [{"quantity": "barrier", "definition": "The energy of the saddle less that of the adsorbed complex. The path itself starts 0.36 eV above the latter, and no barrier between those two was calculated.", "eV": {"r²SCAN+rVV10": 1.67, "HSE06-D3(BJ)": 1.65, "rev-vdW-DF2": 1.6, "RPBE": 1.76, "ωB97M-V": 1.77}, "agreement": "The slab's 4 methods with dispersion span 0.17 eV, or 10% of r²SCAN+rVV10's value.", "zero_point_term_to_add_eV": {"r²SCAN+rVV10": -0.05}}, {"quantity": "saddle's energy from the gas", "definition": "The energy of the saddle less that of the reactants apart. It's negative where the saddle lies below the gas's level.", "eV": {"r²SCAN+rVV10": 1.26, "HSE06-D3(BJ)": 1.23, "rev-vdW-DF2": 1.23, "RPBE": 1.7, "ωB97M-V": 1.4}, "agreement": "The slab's 4 methods with dispersion agree on the sign, and span 0.17 eV, or 13% of r²SCAN+rVV10's value. RPBE, without dispersion, has the same sign as r²SCAN+rVV10.", "zero_point_term_to_add_eV": {"r²SCAN+rVV10": 0.03}}, {"quantity": "reverse barrier", "definition": "The energy of the saddle less that of the path's end.", "eV": {"r²SCAN+rVV10": 2.29, "HSE06-D3(BJ)": 2.25, "rev-vdW-DF2": 2.23, "RPBE": 2.47, "ωB97M-V": 2.37}, "agreement": "The slab's 4 methods with dispersion span 0.14 eV, or 6% of r²SCAN+rVV10's value.", "zero_point_term_to_add_eV": {"r²SCAN+rVV10": -0.02}}, {"quantity": "adsorption energy", "definition": "The energy of the adsorbed complex less that of the reactants apart. It's negative where the gas binds. The value includes a change of the surface's own, in which N152–Al159 parted. Only places near the reacting sites were searched.", "eV": {"r²SCAN+rVV10": -0.41, "HSE06-D3(BJ)": -0.42, "rev-vdW-DF2": -0.37, "RPBE": -0.05, "ωB97M-V": -0.38}, "agreement": "The slab's 4 methods with dispersion agree on the sign, and span 0.05 eV, or 12% of r²SCAN+rVV10's value. RPBE, without dispersion, has the same sign as r²SCAN+rVV10.", "zero_point_term_to_add_eV": {"r²SCAN+rVV10": 0.08}}, {"quantity": "reaction energy", "definition": "The energy of the products apart less that of the reactants apart. It's negative where the step releases energy. The surface after was relaxed from this path's end, and may not be in its lowest form.", "eV": {"r²SCAN+rVV10": -0.89, "HSE06-D3(BJ)": -0.85, "rev-vdW-DF2": -0.86, "RPBE": -0.82, "ωB97M-V": -0.82}, "agreement": "The slab's 4 methods with dispersion agree on the sign, and span 0.07 eV, or 8% of r²SCAN+rVV10's value. RPBE, without dispersion, has the same sign as r²SCAN+rVV10.", "zero_point_term_to_add_eV": {"r²SCAN+rVV10": 0.01}}, {"quantity": "reaction energy to the lowest product found", "definition": "The same equation's energy, to the lowest product of a separate search over sites and conformers, which a learned potential proposed and DFT relaxed. No path to that product was calculated. This case's series take this value. Its route or site, before it relaxed: at the grafted Al, with the molecule's hydrogen going straight to the Me. In it Al159 is bonded to N168, N101, C164, N133 and N152; N168 is bonded to H171, H170 and Al159.", "eV": {"r²SCAN+rVV10": -1.29, "HSE06-D3(BJ)": -1.21, "rev-vdW-DF2": -1.23, "RPBE": -1.21, "ωB97M-V": -1.21}, "agreement": "The slab's 4 methods with dispersion agree on the sign, and span 0.08 eV, or 6% of r²SCAN+rVV10's value. RPBE, without dispersion, has the same sign as r²SCAN+rVV10."}, {"quantity": "reaction energy before anything leaves", "definition": "The energy of the path's end less that of the reactants apart.", "eV": {"r²SCAN+rVV10": -1.03, "HSE06-D3(BJ)": -1.02, "rev-vdW-DF2": -1.0, "RPBE": -0.77, "ωB97M-V": -0.97}, "agreement": "The slab's 4 methods with dispersion agree on the sign, and span 0.06 eV, or 6% of r²SCAN+rVV10's value. RPBE, without dispersion, has the same sign as r²SCAN+rVV10.", "zero_point_term_to_add_eV": {"r²SCAN+rVV10": 0.05}}, {"quantity": "desorption energy of what leaves", "definition": "The energy of the products apart less that of the path's end. It includes the surface's relaxation afterwards, and no barrier to it was searched for.", "eV": {"r²SCAN+rVV10": 0.15, "HSE06-D3(BJ)": 0.16, "rev-vdW-DF2": 0.13, "RPBE": -0.05, "ωB97M-V": 0.15}, "agreement": "The slab's 4 methods with dispersion agree on the sign, and span 0.03 eV, or 20% of r²SCAN+rVV10's value. RPBE, without dispersion, has the opposite sign to r²SCAN+rVV10.", "zero_point_term_to_add_eV": {"r²SCAN+rVV10": -0.04}}], "rate_constants": {"about": "log₁₀ of rates in s⁻¹ over one saddle at one site, by harmonic transition-state theory. Each takes its method's energies, and r²SCAN+rVV10's quantum vibrations of the atoms that the zero-point terms cover, with those under 50 cm⁻¹ raised to that. The spread is that of the methods with dispersion. It isn't the whole error, since tunnelling, other paths, anharmonic motion and the other atoms' entropy are left out. None is given where a barrier is too low for the theory, or from a molecule that the method binds by under 3kT. They haven't been checked against measurements, and aren't rates of growth or etching.", "tables": [{"of": "From the gas over the saddle. It's for a free site and an ideal gas at 1 Torr, and holds while adsorbed molecules mostly desorb again. None is given where they would mostly fill the site.", "rates": [{"celsius": 100, "log10_per_second": {"r²SCAN+rVV10": -15.2, "HSE06-D3(BJ)": -14.8, "rev-vdW-DF2": -14.8, "RPBE": -21.2, "ωB97M-V": -17.0}, "spread_in_decades": 2.2}, {"celsius": 200, "log10_per_second": {"r²SCAN+rVV10": -11.5, "HSE06-D3(BJ)": -11.2, "rev-vdW-DF2": -11.2, "RPBE": -16.3, "ωB97M-V": -13.0}, "spread_in_decades": 1.8}, {"celsius": 300, "log10_per_second": {"r²SCAN+rVV10": -9.1, "HSE06-D3(BJ)": -8.9, "rev-vdW-DF2": -8.9, "RPBE": -13.0, "ωB97M-V": -10.3}, "spread_in_decades": 1.4}, {"celsius": 400, "log10_per_second": {"r²SCAN+rVV10": -7.4, "HSE06-D3(BJ)": -7.2, "rev-vdW-DF2": -7.2, "RPBE": -10.7, "ωB97M-V": -8.4}, "spread_in_decades": 1.2}]}, {"of": "From the adsorbed complex over the saddle. The molecule can desorb instead, so this doesn't rank gases by how readily they react.", "rates": [{"celsius": 100, "log10_per_second": {"r²SCAN+rVV10": -9.7, "HSE06-D3(BJ)": -9.5, "rev-vdW-DF2": -8.8, "RPBE": null, "ωB97M-V": -11.1}, "spread_in_decades": 2.3}, {"celsius": 200, "log10_per_second": {"r²SCAN+rVV10": -5.1, "HSE06-D3(BJ)": -4.9, "rev-vdW-DF2": -4.4, "RPBE": null, "ωB97M-V": -6.2}, "spread_in_decades": 1.8}, {"celsius": 300, "log10_per_second": {"r²SCAN+rVV10": -2.1, "HSE06-D3(BJ)": -2.0, "rev-vdW-DF2": -1.5, "RPBE": null, "ωB97M-V": -3.0}, "spread_in_decades": 1.5}, {"celsius": 400, "log10_per_second": {"r²SCAN+rVV10": 0.0, "HSE06-D3(BJ)": 0.1, "rev-vdW-DF2": 0.5, "RPBE": null, "ωB97M-V": -0.8}, "spread_in_decades": 1.3}]}, {"of": "Backwards from the path's end over the saddle. The molecule can desorb instead, so this doesn't rank gases by how readily they react.", "rates": [{"celsius": 100, "log10_per_second": {"r²SCAN+rVV10": -19.7, "HSE06-D3(BJ)": -19.1, "rev-vdW-DF2": null, "RPBE": null, "ωB97M-V": -20.7}}, {"celsius": 200, "log10_per_second": {"r²SCAN+rVV10": null, "HSE06-D3(BJ)": -12.8, "rev-vdW-DF2": null, "RPBE": null, "ωB97M-V": null}}]}]}, "notes": ["Where two minima follow each other on the path, the saddle between them wasn't located. They can differ in conformation or in bonding."], "states": {"about": "All of these are r²SCAN+rVV10's, unless a key names another method. An atom's number is its place in the cell, and a bonded neighbour is any atom within about 1.3 times the sum of the covalent radii, which at a saddle can be a mere contact. Energies count from the surface before the step, with any arriving gas far away. An imaginary wavenumber is from DFT's curvature along a direction that the optimiser's model gave, so its size is a lower limit. Stiff vibrations are the harmonic ones above 1300 cm⁻¹, of the atoms around the reacting bonds alone. A slab's gap and edges are those of the whole thin slab at its k-points, surface states and underside included, so they aren't the material's own. Where a molecule has no bound empty level, its LUMO is a state of its box. The dipole is the whole cell's, and is positive where its positive end is on top.", "in_order": [{"state": "the surface before the step", "is": "a minimum", "lengths_Å": {"Al159–C164": 2.01}, "bonded_neighbours_Å": {"Al159": "N101 1.90, N152 2.21, N133 2.31, C160 2.00, C164 2.01", "C164": "H166 1.09, H165 1.10, H167 1.10, Al159 2.01"}, "bader_charges_e": {"Al159": 2.45, "C164": -0.64}, "gap_eV": {"r²SCAN+rVV10": 3.83, "HSE06-D3(BJ)": 4.36}, "band_edges_from_the_vacuum_eV": {"r²SCAN+rVV10": {"highest_filled": -4.67, "lowest_empty": -0.84}, "HSE06-D3(BJ)": {"highest_filled": -5.26, "lowest_empty": -0.89}}, "dipole_e_Å": 0.41}, {"state": "the arriving gas", "is": "a molecule of NH₃", "lengths_Å": {"N168–H169": 1.01}, "stiff_vibrations_per_cm": [1669, 1671, 3472, 3592, 3593], "bonded_neighbours_Å": {"N168": "H170 1.01, H169 1.01, H171 1.01", "H169": "N168 1.01"}, "bader_charges_e": {"N168": -1.05, "H169": 0.35}, "homo_lumo_gap_eV": {"r²SCAN+rVV10": 6.23, "HSE06-D3(BJ)": 6.76}}, {"state": "the adsorbed complex", "is": "a minimum off the path, the lowest that was found with the gas whole, which may lie at another site", "energy_eV": -0.41, "lengths_Å": {"N168–H169": 1.01, "N168–H136": 2.04, "H170–N151": 2.34}, "bonded_neighbours_Å": {"H136": "N133 1.03", "N151": "H157 1.01, H154 1.02, Si92 1.74", "N168": "H171 1.01, H169 1.01, H170 1.02", "H169": "N168 1.01", "H170": "N168 1.02"}, "bader_charges_e": {"H136": 0.45, "N151": -1.55, "N168": -1.1, "H169": 0.36, "H170": 0.4, "sum over the atoms from the gas": 0.02}, "gap_eV": {"r²SCAN+rVV10": 3.81, "HSE06-D3(BJ)": 4.31}, "dipole_e_Å": 0.49, "other_bonds_since_the_reactants": "N152–Al159 parted"}, {"state": "the path's start", "is": "a minimum", "energy_eV": -0.05, "lengths_Å": {"H169–C164": 2.98, "Al159–N168": 4.4, "N168–H169": 1.01, "Al159–C164": 2.0}}, {"state": "intermediate 1", "is": "a minimum", "energy_eV": -0.35, "lengths_Å": {"H169–C164": 3.97, "Al159–N168": 4.57, "N168–H169": 1.01, "Al159–C164": 2.02}}, {"state": "the saddle", "is": "a saddle", "energy_eV": 1.26, "lengths_Å": {"H169–C164": 1.89, "Al159–N168": 2.03, "N168–H169": 1.04, "Al159–C164": 2.94}, "angles_deg": {"N168–H169–C164": 147, "Al159–C164–H169": 52, "H169–N168–Al159": 92, "C164–Al159–N168": 67}, "imaginary_wavenumber_per_cm": 223, "bonded_neighbours_Å": {"Al159": "N101 1.91, N168 2.03, N133 2.07, C160 1.96", "C164": "H166 1.10, H165 1.10, H167 1.11", "N168": "H171 1.01, H170 1.02, H169 1.04, Al159 2.03", "H169": "N168 1.04"}, "bader_charges_e": {"Al159": 2.45, "C164": -0.48, "N168": -1.33, "H169": 0.47}, "gap_eV": {"r²SCAN+rVV10": 3.08, "HSE06-D3(BJ)": 3.48}, "dipole_e_Å": 0.29, "other_bonds_since_the_reactants": "N152–Al159 parted"}, {"state": "the path's end", "is": "a minimum", "energy_eV": -1.03, "lengths_Å": {"H169–C164": 1.09, "Al159–N168": 1.86, "N168–H169": 2.96, "Al159–C164": 4.77}, "bonded_neighbours_Å": {"Al159": "N168 1.86, N101 1.91, N133 2.05, C160 1.98", "C164": "H167 1.09, H166 1.09, H165 1.09, H169 1.09", "N168": "H171 1.01, H170 1.01, Al159 1.86", "H169": "C164 1.09"}, "bader_charges_e": {"Al159": 2.48, "C164": 0.0, "N168": -1.48, "H169": 0.02}, "gap_eV": {"r²SCAN+rVV10": 3.87, "HSE06-D3(BJ)": 4.38}, "dipole_e_Å": 0.44, "other_bonds_since_the_reactants": "N152–Al159 parted"}, {"state": "the surface after the step", "is": "a minimum", "lengths_Å": {"Al159–N168": 1.86}, "bonded_neighbours_Å": {"Al159": "N168 1.86, N101 1.91, N133 2.04, C160 1.98", "N168": "H171 1.01, H170 1.01, Al159 1.86"}, "bader_charges_e": {"Al159": 2.48, "N168": -1.49}, "gap_eV": {"r²SCAN+rVV10": 3.88, "HSE06-D3(BJ)": 4.4}, "band_edges_from_the_vacuum_eV": {"r²SCAN+rVV10": {"highest_filled": -4.62, "lowest_empty": -0.74}, "HSE06-D3(BJ)": {"highest_filled": -5.21, "lowest_empty": -0.81}}, "dipole_e_Å": 0.45, "other_bonds_since_the_reactants": "N152–Al159 parted"}, {"state": "the leaving gas", "is": "a molecule of CH₄", "lengths_Å": {"H169–C164": 1.09}, "bonded_neighbours_Å": {"C164": "H165 1.09, H169 1.09, H166 1.09, H167 1.09", "H169": "C164 1.09"}, "bader_charges_e": {"C164": 0.02, "H169": -0.01}, "homo_lumo_gap_eV": {"r²SCAN+rVV10": 9.74, "HSE06-D3(BJ)": 10.18}}]}, "structures": {"about": "Positions in Å of the reacting groups and the atoms that hold them, with the vacuum along +z. The slab is periodic in its plane, so two bonded atoms may be printed a cell apart. The minima and saddles are r²SCAN+rVV10's.", "the path's start": "N101 4.58 10.07 13.03; N133 2.23 9.14 14.48; N152 6.72 9.05 14.47; Al159 4.48 9.18 14.70; C160 4.34 7.39 15.60; C164 4.71 10.24 16.39; H165 5.45 9.69 16.99; H166 4.99 11.29 16.39; H167 3.78 10.17 16.98; N168 2.15 12.33 16.71; H169 2.52 11.90 17.54; H170 2.92 12.35 16.03; H171 1.94 13.29 16.95", "the saddle": "N101 4.51 10.02 13.11; N133 2.09 8.90 14.33; N152 6.81 8.85 14.46; Al159 4.05 9.36 14.84; C160 4.36 7.82 16.02; C164 5.99 10.88 16.43; H165 6.36 10.04 17.04; H166 6.87 11.31 15.93; H167 5.71 11.66 17.16; N168 3.19 10.68 16.12; H169 4.10 10.91 16.56; H170 2.83 11.54 15.71; H171 2.53 10.29 16.78", "the path's end": "N101 4.50 9.99 13.05; N133 2.12 8.92 14.37; N152 6.78 9.12 14.48; Al159 4.12 9.16 14.72; C160 4.59 7.55 15.79; C164 7.69 10.75 17.46; H165 7.62 9.75 17.88; H166 8.52 10.78 16.75; H167 7.88 11.47 18.25; N168 3.98 10.40 16.10; H169 6.76 11.00 16.95; H170 3.22 11.06 16.17; H171 4.11 10.01 17.03"}, "run_times": ["search for the lowest product with the learned potential PET-MAD and D3(BJ), 2 runs (171 to 172 atoms): 858 to 863 s each on 16 vCPUs (AMD EPYC).", "first guesses at the step's saddles with the learned potential PET-MAD and D3(BJ), 2 runs (171 to 172 atoms): 631 to 859 s each on 16 vCPUs (AMD EPYC).", "relaxations with a learned potential, and not DFT, 3 runs (166 to 171 atoms): 39 to 60 s each on one shared H100.", "checks of the proposed structures with the learned potential PET-MAD and D3(BJ), 3 runs (171 to 172 atoms): 52 to 1,301 s each on 8 vCPUs (AMD EPYC, Intel Xeon).", "r²SCAN+rVV10 relaxation in our DFT code, with the learned potential PET-MAD choosing the steps, 16 runs (159 to 171 atoms): 33 to 115 s each on 16 vCPUs (AMD EPYC, Intel Xeon).", "r²SCAN+rVV10 single point in our DFT code, with a search for lower electronic states, 20 runs (159 to 171 atoms): 46 to 97 s each on 16 vCPUs (AMD EPYC, Intel Xeon).", "r²SCAN+rVV10 relaxation of a molecule in our DFT code, with the learned potential PET-MAD choosing the steps, 4 runs (4 to 13 atoms): 14 to 26 s each on 8 vCPUs (AMD EPYC).", "r²SCAN+rVV10 single point of a molecule in our DFT code, with a search for lower electronic states, 4 runs (4 to 13 atoms): 14 to 33 s each on 8 vCPUs (AMD EPYC).", "search for the step's paths with the learned potential PET-MAD and D3(BJ) (171 atoms): 10,763 s on 16 vCPUs (Intel Xeon).", "searches for saddles and their ends with a learned potential, and not DFT, 3 runs (171 atoms): 53 to 570 s each on one shared H100.", "turning groups about their bonds, with no energies: 3 s on 4 vCPUs (AMD EPYC).", "r²SCAN+rVV10 search for saddles and their ends in our DFT code, with the learned potential PET-MAD choosing the steps (171 atoms): 2,102 s on 16 vCPUs (AMD EPYC).", "rev-vdW-DF2 single point in our DFT code, with a search for lower electronic states, 2 runs (166 to 167 atoms): 60 to 68 s each on 16 vCPUs (AMD EPYC).", "RPBE single point in our DFT code, with a search for lower electronic states, 2 runs (166 to 167 atoms): 29 to 45 s each on 16 vCPUs (AMD EPYC, Intel Xeon).", "HSE06-D3(BJ) single point in our DFT code, with a search for lower electronic states, 2 runs (166 to 167 atoms): 13 to 14 s each on one H200.", "ωB97M-V single point in our DFT code, with a search for lower electronic states, 2 runs (166 to 167 atoms): 23 to 24 s each on one H200.", "rev-vdW-DF2 single point of a molecule in our DFT code, with a search for lower electronic states, 2 runs (4 to 5 atoms): 11 to 15 s each on 8 vCPUs (AMD EPYC).", "RPBE single point of a molecule in our DFT code, with a search for lower electronic states, 2 runs (4 to 5 atoms): 7 to 11 s each on 8 vCPUs (AMD EPYC).", "HSE06-D3(BJ) single point of a molecule in our DFT code, with a search for lower electronic states, 2 runs (4 to 5 atoms): 15 to 16 s each on 8 vCPUs (AMD EPYC).", "ωB97M-V single point of a molecule in our DFT code, with a search for lower electronic states, 2 runs (4 to 5 atoms): 38 to 43 s each on 8 vCPUs (AMD EPYC).", "rev-vdW-DF2 single points on 4 structures in our DFT code, with a search for lower electronic states (171 atoms): 189 s on 16 vCPUs (AMD EPYC).", "RPBE single points on 4 structures in our DFT code, with a search for lower electronic states (171 atoms): 190 s on 16 vCPUs (Intel Xeon).", "HSE06-D3(BJ) single points on 4 structures in our DFT code, with a search for lower electronic states (171 atoms): 848 s on 16 vCPUs (AMD EPYC).", "ωB97M-V single points on 4 structures in our DFT code, with a search for lower electronic states (171 atoms): 2,235 s on 16 vCPUs (AMD EPYC).", "r²SCAN+rVV10 force constants by finite differences in our DFT code, 5 runs (166 to 171 atoms): 936 to 1,059 s each on 16 vCPUs (AMD EPYC).", "r²SCAN+rVV10 force constants by finite differences in our DFT code, 2 runs (4 to 5 atoms): 47 to 75 s each on 8 vCPUs (AMD EPYC)."]}